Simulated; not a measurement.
{"formula": "Sc3Rh2IrSn3", "space_group": "P-62m", "property": "Bader charges", "method": {"name": "r²SCAN, with Bader's analysis of the density", "program": "our DFT code", "known_error": "In our tests on over 100 crystals, our DFT code's and VASP's mean charges of an element differed by 0.01 e in the median, and by about 0.3 e at most, in perchlorates, where our DFT code's match a calculation with all the electrons."}, "notes": ["A Bader charge is not an oxidation state: in a salt it's usually smaller, and in an alloy it also counts how the atoms share the space.", "Our own script averages the atoms' charges, and gives any maximum of the density on a bond between two like atoms of a non-metal or metalloid to those atoms.", "Electrons between the atoms, as in an electride, count as an atom's unless the density has a maximum there.", "The values leave out spin–orbit coupling."], "structure": {"cell": {"a": 7.456, "c": 3.533}, "sites": [["Sc", "3f", 0.393, 0, 0], ["Rh", "2d", "1/3", "2/3", 0.5], ["Ir", "1a", 0, 0, 0], ["Sn", "3g", 0.7244, 0, 0.5]], "relaxed_in": "r²SCAN", "starting_structure": "a calculated one from the Open Quantum Materials Database"}, "values": {"mean_charges_e": {"Sc": 1.59, "Rh": -1.55, "Ir": -1.6, "Sn": -0.03}, "mean_basin_volumes_Å3": {"Sc": 11.1, "Rh": 24.7, "Ir": 23.1, "Sn": 21.4}}, "ground_state": {"method": "r²SCAN", "program": "our DFT code", "energy_above_hull_meV_per_atom": 32, "magnetic_order": "none"}, "run_times": {"this_property": ["Our DFT code, r²SCAN single point with Bader charges (9 atoms, 686 k-points): 34 s on 4 vCPUs (AMD EPYC)."]}}